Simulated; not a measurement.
{"formula": "Mg2Ir5InSi2", "space_group": "P4/mbm", "property": "Mössbauer parameters", "of": {"nucleus": "193Ir"}, "method": {"name": "r²SCAN", "program": "dft", "known_error": "These runs use's own PAW data, which differ from the ground state's."}, "notes": ["Spin–orbit coupling is left out, which can move the gradients at and beside Ir and In. In our tests it moved some heavy elements' by next to nothing, and Bi's in Bi₂Se₃ by over half."], "values": {"sites": {"Ir1": {"isomer_shift_mm_per_s": -0.15, "quadrupole_splitting_mm_per_s": 3.07, "Vzz_1e21_V_per_m2": 19.3, "asymmetry": 0.43, "Vzz_axis": "along c"}, "Ir2": {"isomer_shift_mm_per_s": -0.69, "quadrupole_splitting_mm_per_s": 2.67, "Vzz_1e21_V_per_m2": 17.1, "asymmetry": 0.24, "Vzz_axis": "along c"}}, "mean_isomer_shift_mm_per_s": -0.58}, "structure": {"cell": {"a": 9.516, "c": 3.415}, "sites": [["Mg", "4g", 0.1722, 0.6722, 0], ["Ir", "2c", 0, 0.5, 0.5], ["Ir", "8j", 0.0726, 0.2122, 0.5], ["In", "2a", 0, 0, 0], ["Si", "4g", 0.3724, 0.8724, 0]], "relaxed_in": "r²SCAN", "starting_structure": "a calculated one from the Alexandria database"}, "ground_state": {"method": "r²SCAN", "program": "dft", "energy_above_hull_meV_per_atom": 46, "magnetic_order": "none"}, "notes_on_the_results": {"notes": ["The parameters are for atoms at rest. Velocities are for the γ ray of 73 keV. The splitting has the sign of eQVzz, for the ground level's tabulated quadrupole moment Q of +751 mb (Stone, IAEA, INDC(NDS)-0833, 2021). A site's number counts its element's sites in the structure's order.", "By Löwdin's projections in the DFT code, Ir1's d orbitals hold 8.30 electrons, and dxy + dx²−y² − (dxz + dyz)/2 − dz² is 0.00, with z along the axis of Vzz; Ir2's d orbitals hold 8.30 electrons, and dxy + dx²−y² − (dxz + dyz)/2 − dz² is +0.01, with z along the axis of Vzz. These counts move charge from anions to cations, so they compare only between sites with like neighbours, and to about 0.03 electron. A positive imbalance makes Vzz more positive, but uneven p orbitals, which aren't counted, often outweigh it.", "The isomer shift is against Ir metal, from the density at the nucleus by a straight line that is fitted to the measured shifts of 7 sites. So few sites make the known error itself unsure, and five of them are complex ions, which we calculated in salts of our own choice."]}, "run_times": {"this_property": ["r²SCAN single point with electric field gradients (20 atoms, 600 k-points): 2.4 min on 4 vCPUs (Intel Xeon).", "r²SCAN single point with electric field gradients on a coarser k-mesh as a check (20 atoms, 288 k-points): 56 s on 4 vCPUs (Intel Xeon).", "r²SCAN single point (20 atoms, 288 k-points): 21 s on 16 vCPUs (Intel Xeon).", "Together these used 19 vCPU-minutes."]}}